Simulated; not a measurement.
{"formula": "MgNi2H3", "space_group": "Cmce", "property": "Bader charges", "method": {"name": "r²SCAN, with Bader's analysis of the density", "program": "our DFT code", "known_error": "In our tests on over 100 crystals, our DFT code's and VASP's mean charges of an element differed by 0.01 e in the median, and by about 0.3 e at most, in perchlorates, where our DFT code's match a calculation with all the electrons."}, "notes": ["Sites are numbered by element in the order of the structure's list, and are given only where an element's atoms differ by 0.05 e or more.", "A Bader charge is not an oxidation state: in a salt it's usually smaller, and in an alloy it also counts how the atoms share the space.", "Our own script averages the atoms' charges, and gives any maximum of the density on a bond between two like atoms of a non-metal or metalloid to those atoms.", "Electrons between the atoms, as in an electride, count as an atom's unless the density has a maximum there."], "structure": {"cell": {"a": 4.461, "b": 8.764, "c": 4.643}, "sites": [["Mg", "4a", 0, 0, 0], ["Ni", "8f", 0, 0.1847, 0.4483], ["H", "4b", 0.5, 0, 0], ["H", "8e", 0.25, 0.2878, 0.25]], "relaxed_in": "r²SCAN", "starting_structure": "a calculated one from the Open Quantum Materials Database"}, "values": {"mean_charges_e": {"Mg": 1.64, "Ni": -0.19, "H": -0.42}, "charges_of_unlike_sites_e": {"H1": -0.58, "H2": -0.34}, "mean_basin_volumes_Å3": {"Mg": 5.5, "Ni": 12.9, "H": 4.7}}, "ground_state": {"method": "r²SCAN", "program": "our DFT code", "energy_above_hull_meV_per_atom": 0, "magnetic_order": "none"}, "run_times": {"this_property": ["Our DFT code, r²SCAN single point with Bader charges (12 atoms, 1,152 k-points): 11 s on 16 vCPUs (AMD EPYC)."]}}